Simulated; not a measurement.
{"formula": "BiOBr", "space_group": "P4/nmm", "property": "the optical frequencies, with the atoms that move in each", "method": {"name": "lattice dynamics at Γ, starting from the crystal as relaxed in r²SCAN", "program": "our DFT code", "run_in": "r²SCAN", "as_run": ["Our DFT code calculated the vibrations at Γ by perturbation theory in r²SCAN, for the relaxed crystal."], "in_general": "The harmonic frequencies at the zone centre of the primitive cell are calculated in the ground state's own method and magnetic order, for a metal or an insulator. They leave out the longitudinal shift, anharmonicity and the rest of the zone, so they can't show that a crystal is stable. Against 15 or more crystals' measurements, r²SCAN's and HSE06's highest frequency was typically 2 or 3% off, more if soft. Our DFT code gives the force constants, or VASP the forces on displaced atoms, from which our own scripts take them. The scripts impose the crystal's symmetry and the acoustic sum rule, and find the modes."}, "notes": ["Our DFT code calculated the vibrations at Γ by perturbation theory in r²SCAN, for the relaxed crystal."], "values": {"lowest_optical_vibration_at_Γ_in_cm⁻¹": 53, "highest_vibration_at_Γ_without_the_longitudinal_shift_in_cm⁻¹": 476}, "structure": {"origin_choice": 2, "cell": {"a": 3.925, "c": 8.542}, "sites": [["Bi", "2c", 0.25, 0.25, 0.146], ["O", "2a", 0.75, 0.25, 0], ["Br", "2c", 0.25, 0.25, 0.6687]], "relaxed_in": "r²SCAN", "starting_structure": "a measured one from the Crystallography Open Database"}, "notes_on_the_results": {"notes": ["Optical vibrations at Γ in cm⁻¹, each with the element that has the largest share of its kinetic energy: 53 (×2, 70% Br), 62 (×2, 90% Bi), 78 (×2, 89% Br), 107 (86% Br), 107 (73% Br), 164 (86% Bi), 265 (×2, 94% O), 383 (100% O), 430 (×2, 100% O), 476 (94% O). In a polar crystal these are the transverse frequencies.", "Each element's frequency in cm⁻¹, if one of its atoms moved in every primitive cell, all in step, with the other atoms held, as a root mean square over sites and directions: Bi 94, O 379 and Br 86. That leaves out the forces between an atom and its own copies, the nearest 3.9 Å away, so an atom that moved alone could be far faster. The root mean square of all the frequencies at Γ, with the three acoustic ones as zero, is 231 cm⁻¹."]}, "run_times": {"this_calculation": ["Our DFT code, r²SCAN DFPT Γ-point phonons with their ground state (6 atoms, 100 k-points): 46 s on 4 vCPUs (AMD EPYC)."]}}